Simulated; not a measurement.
{"formula": "MgB2", "space_group": "P6/mmm", "property": "the elastic constants, and the bulk, shear and Young's moduli", "method": {"name": "small strains, starting from the crystal as relaxed in rev-vdW-DF2", "program": "VASP 6.6.1", "run_in": "rev-vdW-DF2", "as_run": ["VASP strained the relaxed crystal, in rev-vdW-DF2."], "in_general": "The cell is strained slightly along each independent direction, its atoms are relaxed, and the elastic constants are read from the stresses, in the ground state's own method and magnetic order. The moduli are Hill's means for a dense polycrystal at 0 K. They say how a perfect crystal gives at first, and nothing of when it yields or breaks. Our DFT code, VASP or ABINIT gives the forces and stresses, and our own scripts fit the constants to them. Outside our DFT code they also relax the atoms, and they correct VASP's stress for its cutoff."}, "notes": ["VASP strained the relaxed crystal, in rev-vdW-DF2."], "values": {"bulk_modulus_in_GPa": 149, "shear_modulus_in_GPa": 120, "Young's_modulus_in_GPa": 284}, "structure": {"cell": {"a": 3.072, "c": 3.506}, "sites": [["Mg", "1a", 0, 0, 0], ["B", "2d", "1/3", "2/3", 0.5]], "relaxed_in": "rev-vdW-DF2", "starting_structure": "a measured one from the Crystallography Open Database"}, "notes_on_the_results": {"notes": ["Elastic constants in GPa (atoms relaxed under strains of about 2%, x along a and y in the plane of a and b): C₁₁ = 426, C₁₂ = 58.1, C₁₃ = 36.8, C₃₃ = 265, C₄₄ = 72.1.", "A polycrystal, by Hill's mean: bulk modulus 149 GPa, shear modulus 120 GPa, Young's modulus 284 GPa, Poisson's ratio 0.18."]}, "run_times": {"this_calculation": ["The learned potential PET-OMat, finite-difference Hessian to precondition DFT's relaxation, 4 runs (3 atoms): 1 to 11 s each on 4 vCPUs (AMD EPYC), summing to 19 s.", "VASP, rev-vdW-DF2 relaxation in a fixed cell for the elastic constants, 4 runs (3 atoms, 12,096 k-points): from 29 s (1 step) to 6.5 min (4 steps) on 16 vCPUs (AMD EPYC), summing to 11 min.", "Together these used 2.9 vCPU-hours."]}}